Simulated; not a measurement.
{"formula": "LaPd2SnAs", "space_group": "P4/nmm", "property": "relaxed structure and formation energy", "method": {"name": "r²SCAN", "program": "dft", "known_error": "On compounds other than oxides and halides in our tests, it missed measured formation enthalpies by 0.06 eV per atom and volumes by 1.6% on average. Its competing phases and elements may have used any of our builds. Put on one zero, their energies agreed within 0.13 meV per atom in nine of ten, but about one magnetic run in fifty ended in another state."}, "notes": ["A learned potential took the relaxation's first steps, and DFT finished it. No distortion of lower symmetry was looked for, except any that an order of spins or orbitals brings, so the crystal may be unstable against one.", "The values with spin–orbit coupling rest on a further run, with no atom moved. All the others leave it out.", "The hull is built from a list of measured and predicted phases of these elements, in the same method. Most of those were relaxed by a learned potential and then loosely by DFT, which in a few left the potential's cell as it was.", "In our tests the cohesive energies of 22 transition metals missed by 0.4 eV per atom on average, and a compound carries its elements' errors in proportion.", "The states at the Fermi level are averaged over about 0.1 eV.", "A label such as Pd1 counts that element's sites, in the structure's order.", "Our list of phases has no other structure of this formula, so none was compared.", "r²SCAN puts grey tin, the reference for Sn, about 0.1 eV per atom too far below white tin, the metal (against the real difference in Mehl et al., arXiv:2010.07168). So a metal's formation energy can be about 0.1 eV too high for each Sn atom, as our fit to measured intermetallics also finds, with a wide scatter. That changes its energy above the hull only where elemental Sn is a competing phase."], "structure": {"origin_choice": 2, "cell": {"a": 4.62, "c": 10.05}, "sites": [["La", "2c", 0.25, 0.25, 0.2682], ["Pd", "2a", 0.75, 0.25, 0], ["Pd", "2c", 0.25, 0.25, 0.6037], ["Sn", "2c", 0.25, 0.25, 0.8675], ["As", "2b", 0.75, 0.25, 0.5]], "relaxed_in": "r²SCAN", "before_relaxation": {"source": "a calculated one from the Open Quantum Materials Database", "space_group": "P4/nmm", "origin_choice": 2, "cell": {"a": 4.615, "c": 10.155}, "sites": [["La", "2c", 0.25, 0.25, 0.2667], ["Pd", "2a", 0.75, 0.25, 0], ["Pd", "2c", 0.25, 0.25, 0.605], ["Sn", "2c", 0.25, 0.25, 0.8653], ["As", "2b", 0.75, 0.25, 0.5]]}}, "values": {"formation_energy_eV_per_atom": -0.928, "energy_above_hull_meV_per_atom": 124, "cohesive_energy_eV_per_atom": 4.58, "band_gap_eV": 0.0, "states_at_fermi_level_per_eV_per_atom": 0.57, "unenhanced_sommerfeld_coefficient_mJ_per_K2_per_mol_of_atoms": 1.35, "density_g_per_cm3": 8.44, "volume_Å3_per_atom": 21.45, "magnetic_order": "none", "formation_energy_with_spin_orbit_eV_per_atom": -0.925, "band_gap_with_spin_orbit_eV": 0.0, "states_at_fermi_level_with_spin_orbit_per_eV_per_atom": 0.57, "dimensions_of_bonding": 3, "is_polar": false, "nearest_neighbours_Å": {"Pd–As": 2.53, "Pd–Sn": 2.65, "La–As": 3.28}, "neighbours": {"La": "4 As at 3.28 Å, 9 Pd (1 at 3.37, 4 at 3.51 and 4 at 3.55 Å) and 4 Sn at 3.54 Å [1 more Sn at 4.03 Å]", "Pd1": "4 Sn at 2.67 Å, 4 Pd at 3.27 Å and 4 La at 3.55 Å", "Pd2": "4 As at 2.53 Å, 1 Sn at 2.65 Å and 5 La (1 at 3.37 and 4 at 3.51 Å)", "Sn": "5 Pd (1 at 2.65 and 4 at 2.67 Å) and 4 La at 3.54 Å [1 more La at 4.03 Å]", "As": "4 Pd at 2.53 Å and 4 La at 3.28 Å [distorted AsPd₄La₄ triangular dodecahedron]"}, "lowest_mixture_of_other_formulas": [{"formula": "Pd2Sn", "space_group": "Pnma", "share_of_atoms": 0.6, "formation_energy_eV_per_atom": -0.528, "structure_is_from": "the Materials Project"}, {"formula": "LaAs", "space_group": "Fm-3m", "share_of_atoms": 0.4, "formation_energy_eV_per_atom": -1.838, "structure_is_from": "the Materials Project"}], "energy_above_that_mixture_meV_per_atom": 124}, "notes_on_the_results": {"notes": ["Through its 4 As, La shares a face with 1 Pd, edges with 4 La and 4 Pd, and corners with 4 La (La–As–La 90°) and 4 Pd. Through its 4 As, Pd2 shares a face with 1 La, edges with 4 La and 4 Pd, and corners with 4 La and 4 Pd (Pd–As–Pd 131°). That count leaves out Sn.", "The formation energy is relative to double hcp La, fcc Pd (ferromagnetic in r²SCAN, unlike the real metal; the moments lower that metal by about 10 meV per Pd atom), grey Sn and black As (not its usual form).", "No lower state came from starting with parallel or opposed spins."]}, "run_times": {"relaxation_and_ground_state": ["The learned potential PET-MAD, first guess at the structure, which DFT may not use (10 atoms): 19 s on 4 vCPUs (AMD EPYC).", "r²SCAN single point, 9 runs: from 10 s (10 atoms, 144 k-points, light settings) to 61 s (20 atoms, 72 k-points, spin-polarised, light settings) on 4 vCPUs (Intel Xeon), summing to 4.0 min.", "r²SCAN single point, 2 runs (20 atoms, 72 k-points, spin-polarised, light settings): 13 to 31 s each on 16 vCPUs.", "r²SCAN relaxation (10 atoms, 192 k-points, 5 steps): 12 s on 16 vCPUs (Intel Xeon).", "r²SCAN single point with band energies (10 atoms, 196 k-points, bands at 121 k-points): 16 s on 16 vCPUs (Intel Xeon).", "r²SCAN single point with density of states (10 atoms, 147 k-points, 1,176-point k-mesh for the density of states): 9 s on 16 vCPUs (Intel Xeon).", "r²SCAN+SOC single point with density of states (10 atoms, 147 k-points, 1,176-point k-mesh for the density of states): 60 s on 16 vCPUs (Intel Xeon).", "Together these used 55 vCPU-minutes."]}}